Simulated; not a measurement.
{"formula": "Sc6Sb2P", "space_group": "P-62m", "property": "orbital make-up of the electronic states", "method": {"name": "r²SCAN, with Löwdin's projections of the states", "program": "our DFT code", "known_error": "In our tests on 61 crystals, our DFT code and VASP agreed within 0.05 eV on a centre and 1 point on a share nine times in ten, but another choice of orbitals often changes a share by 10 to 60% of itself, and typically moves a centre by 0.1 eV, or by 0.3 for an early metal's d and 0.7 for a metal's p."}, "notes": ["Our DFT code projects the states on free atoms' orbitals, made orthogonal by Löwdin's method, and our own script averages over energy, so counts and shares are approximate.", "A shell's centre is the mean energy of the middle 80% of its filled states, over all its element's atoms, and its marks are the means around their 10% and 90% points. Its count includes its share of the bonds, so a formally empty shell has one too.", "Energies are from the Fermi level, and states are counted down to −17 eV. A shell may have gaps between its marks, so its centre is a mean and needn't be a level. Weight in a distant band can pull a mark far out, and the centre too.", "Densities of states are of both spins, and are converged to about 5%, except beside narrow peaks and in dips. Those at the Fermi level are averaged over about 0.1 eV, so beside a steep edge they take in its tail.", "The rest of the states lies in shells that aren't named, such as most elements' outer s, or in no orbital, as between the atoms. Most metals' empty p shells aren't projected on, so their neighbours' counts and shares take in part of that weight.", "The d shell of Sc is wide enough to take in part of the neighbours' states, so its weight in the filled states and at the Fermi level can be too high.", "These states are calculated without spin–orbit coupling, which would split Sb 5p."], "caution": "The crystal's structure or ground state is in some doubt; see the notes after the results.", "structure": {"cell": {"a": 7.556, "c": 3.918}, "sites": [["Sc", "3f", 0.2415, 0, 0], ["Sc", "3g", 0.606, 0, 0.5], ["Sb", "2c", "1/3", "2/3", 0], ["P", "1b", 0, 0, 0.5]], "relaxed_in": "r²SCAN", "starting_structure": "a calculated one from the Alexandria database"}, "values": {"filled_shells": {"Sc 3d": {"electrons_per_atom": 2.0, "centre_eV": -1.54, "lower_mark_eV": -5.3, "upper_mark_eV": -0.2}, "Sb 5s": {"electrons_per_atom": 1.5, "centre_eV": -10.05, "lower_mark_eV": -10.6, "upper_mark_eV": -8.6}, "Sb 5p": {"electrons_per_atom": 4.0, "centre_eV": -3.33, "lower_mark_eV": -4.8, "upper_mark_eV": -1.9}, "P 3p": {"electrons_per_atom": 4.0, "centre_eV": -3.91, "lower_mark_eV": -5.0, "upper_mark_eV": -3.0}}, "states_at_the_fermi_level_per_eV_per_atom": 0.71, "mean_states_per_eV_per_atom_in_ranges_from_the_fermi_level": {"−1.5 to 0 eV": 0.7, "−0.3 to 0 eV": 0.79, "0 to 0.3 eV": 0.9, "0 to 1.5 eV": 0.89}, "shares_at_the_fermi_level_percent": {"Sc 3d": 86, "Sb 5p": 3, "P 3p": 1, "the rest": 11}, "states_at_the_fermi_level_per_eV_per_atom_of_its_element": {"Sc 3d": 0.91, "Sb 5s": 0.009, "Sb 5p": 0.088, "P 3p": 0.046}}, "ground_state": {"method": "r²SCAN", "program": "our DFT code", "energy_above_hull_meV_per_atom": 27, "magnetic_order": "ferromagnetic", "kind_of_order_is_decided_in_this_method": false}, "notes_on_the_results": {"notes": ["Within 1.5 eV of the Fermi level the density of states, per eV and atom and averaged over about 0.1 eV, is highest (1.34) at +1.35 eV. Within 1.5 eV of the Fermi level it is lowest (0.15) at −1.35 eV.", "The remaining notes are on the crystal's structure and ground state.", "The magnetic order is undecided, since the lowest states are too close to rank with confidence. DFT often gives a metal weak moments that the real one lacks, so this one's may not be real.", "In its magnetic order, a distortion shifts atoms by up to 0.02 Å, which is averaged out in the structure that is given."]}, "run_times": {"this_property": ["Our DFT code, r²SCAN single point with density of states (9 atoms, 324 k-points, 1,700-point k-mesh for the density of states, spin-polarised): 3.6 min on 16 vCPUs (AMD EPYC)."]}}